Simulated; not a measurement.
{"formula": "Li4Be3(PO4)3Br", "space_group": "P-43n", "property": "Pockels effect", "method": {"name": "r²SCAN perturbation theory for χ⁽²⁾, the Raman tensors, the Born charges and the vibrations at Γ, in a clamped cell at 0 K and at low optical frequency", "program": "The DFT code, with our own scripts for combining those by Veithen, Gonze and Ghosez's formula", "known_error": "In our tests on ten bulk crystals with gaps over 1.5 eV in r²SCAN, a main entry was typically 16% from the measured one and 0.6 to 1.3 times it, but three or four times off against films of AlN and GaN, and other entries were rougher."}, "notes": ["r is in Voigt's notation, with x, y and z along a, b and c. Symmetry gives the entries that aren't listed, and all change sign in the inverted crystal.", "Each largest value is over all polarisations of the light and directions of the field. The field's sense, which isn't given, is the one that makes r positive, and its parts' signs follow that.", "A field E changes the refractive index n by −n³rE/2.", "A direction in square brackets is a lattice vector's.", "The remaining notes are on the crystal's structure and ground state.", "The gap in r²SCAN is typically 20 to 30% too narrow, by our tests."], "structure": {"cell": {"a": 8.07}, "sites": [["Li", "8e", 0.1828, 0.1828, 0.1828], ["Be", "6c", 0.25, 0.5, 0], ["P", "6d", 0.25, 0, 0.5], ["O", "24i", 0.0814, 0.3639, 0.6444], ["Br", "2a", 0, 0, 0]], "relaxed_in": "r²SCAN", "starting_structure": "a calculated one from the Materials Project"}, "values": {"largest_r_pm_per_V": 0.42, "largest_n3r_pm_per_V": 1.64, "largest_n3r_over_the_permittivity_along_the_field_pm_per_V": 0.32, "of_the_largest_r": {"light_polarised": "along [111]", "field": "along [111]", "electrons_part_pm_per_V": 0.39, "ions_part_pm_per_V": 0.03, "clamped_permittivity_along_the_field": 5.08, "vibrations_that_give_most": [{"frequency_cm-1": 311, "part_pm_per_V": 0.18, "kinetic_energy": "54% on O and 42% on Li"}, {"frequency_cm-1": 1034, "part_pm_per_V": -0.14, "kinetic_energy": "61% on O and 39% on P"}, {"frequency_cm-1": 551, "part_pm_per_V": 0.12, "kinetic_energy": "57% on O, 25% on Be and 15% on P"}]}, "r_pm_per_V": {"r41": -0.36}, "electrons_parts_pm_per_V": {"r41": -0.34}, "ions_parts_pm_per_V": {"r41": -0.03}, "refractive_index": 1.572}, "ground_state": {"method": "r²SCAN", "program": "dft", "energy_above_hull_meV_per_atom": 0, "magnetic_order": "none"}, "notes_on_the_results": {"notes": ["The electrons' response keeps r²SCAN's own gap, which is about 6.7 eV on its k-mesh, though a mesh can miss the band edges. The cell is clamped, as above its acoustic resonances, so the part that a piezoelectric strain adds is left out.", "The product n³r is largest for about the same light and field as r.", "The ratio of n³r to the clamped permittivity along the field is largest for about the same light and field as r."]}, "run_times": {"this_property": ["r²SCAN DFPT Raman tensors and χ⁽²⁾ with their ground state (46 atoms, 2×2×2 k-mesh, 3×3×3 k-mesh for the density and further k-points of its own for the field's response): 40 s on 16 vCPUs (AMD EPYC).", "r²SCAN DFPT Γ-point phonons, permittivity and Born charges with their ground state (46 atoms, 3×3×3 k-mesh, further k-points of its own for the field's response): 62 s on 16 vCPUs (AMD EPYC).", "Together these used 27 vCPU-minutes."]}}